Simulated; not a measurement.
{"formula": "KPb(CO3)2", "space_group": "C2/c", "property": "relaxed structure and formation energy", "method": {"name": "r²SCAN", "program": "dft", "known_error": "On oxides and halides in our tests, it missed measured formation enthalpies by 0.07 eV per atom and volumes by 1% on average. Its competing phases and elements may have used any of our builds. Put on one zero, their energies agreed within 0.13 meV per atom in nine of ten, but about one magnetic run in fifty ended in another state."}, "notes": ["A learned potential took the relaxation's first steps, and DFT finished it. No distortion of lower symmetry was looked for, except any that an order of spins or orbitals brings, so the crystal may be unstable against one.", "The values with spin–orbit coupling rest on a further run, with no atom moved. All the others leave it out. In our tests on four compounds of Pb, formation energies lay 0.12 eV per atom below measured enthalpies on average without the coupling, and 0.03 below with it.", "The hull is built from a list of measured and predicted phases of these elements, in the same method. Most of those were relaxed by a learned potential and then loosely by DFT, which in a few left the potential's cell as it was.", "Without spin–orbit coupling, which lowers free atoms of Tl, Pb, Bi and Po, the cohesive energy is too high.", "The states at the Fermi level are averaged over about 0.1 eV.", "A label such as O1 counts that element's sites, in the structure's order.", "The formation energy is relative to bcc K, fcc Pb, graphite and O₂ molecules.", "Our list of phases has no other structure of this formula, so none was compared."], "structure": {"cell": {"a": 9.201, "b": 9.78, "c": 6.843, "beta": 111.04}, "sites": [["K", "4e", 0, 0.0965, 0.25], ["Pb", "4e", 0, 0.6452, 0.25], ["C", "8f", 0.2359, 0.3864, 0.2515], ["O", "8f", 0.1212, 0.323, 0.1233], ["O", "8f", 0.1265, 0.166, 0.667], ["O", "8f", 0.227, 0.4912, 0.8179]], "relaxed_in": "r²SCAN", "before_relaxation": {"source": "a calculated one from the Alexandria database", "space_group": "C2/c", "cell": {"a": 9.284, "b": 10.15, "c": 7.01, "beta": 109.69}, "sites": [["K", "4e", 0, 0.107, 0.25], ["Pb", "4e", 0, 0.6518, 0.25], ["C", "8f", 0.2341, 0.3891, 0.2376], ["O", "8f", 0.1257, 0.3204, 0.1168], ["O", "8f", 0.1305, 0.16, 0.6683], ["O", "8f", 0.2207, 0.4878, 0.7808]]}}, "values": {"formation_energy_eV_per_atom": -1.496, "energy_above_hull_meV_per_atom": 48, "cohesive_energy_eV_per_atom": 5.09, "band_gap_eV": 0.0, "states_at_fermi_level_per_eV_per_atom": 0.23, "unenhanced_sommerfeld_coefficient_mJ_per_K2_per_mol_of_atoms": 0.55, "density_g_per_cm3": 4.23, "volume_Å3_per_atom": 14.37, "magnetic_order": "none", "formation_energy_with_spin_orbit_eV_per_atom": -1.463, "band_gap_with_spin_orbit_eV": 0.0, "states_at_fermi_level_with_spin_orbit_per_eV_per_atom": 0.23, "dimensions_of_bonding": 3, "is_polar": false, "nearest_neighbours_Å": {"C–O": 1.27, "Pb–O": 2.36, "K–O": 2.75}, "neighbours": {"K": "10 O at 2.75 to 3.28 Å", "Pb": "6 O (2 at 2.36, 2 at 2.38 and 2 at 2.41 Å)", "C": "3 O (1 at 1.27 and 2 at 1.29 Å)", "O1": "1 C at 1.27 Å, 1 Pb at 2.41 Å (C–O–Pb 129°) and 1 K at 2.76 Å", "O2": "1 C at 1.29 Å, 1 Pb at 2.36 Å (C–O–Pb 134°) and 2 K at 2.75 and 2.96 Å", "O3": "1 C at 1.29 Å, 1 Pb at 2.38 Å (C–O–Pb 128°) and 2 K at 2.85 and 3.28 Å"}, "shortest_distances_of_other_pairs_Å": {"K–C": 3.19, "K–K": 3.91}, "lowest_mixture_of_other_formulas": [{"formula": "PbCO3", "space_group": "Pnma", "share_of_atoms": 0.5, "formation_energy_eV_per_atom": -1.494, "structure_is_from": "the Materials Project"}, {"formula": "K2C2O5", "space_group": "P2_1", "share_of_atoms": 0.45, "formation_energy_eV_per_atom": -1.768, "structure_is_from": "our own calculations"}, {"formula": "O2", "space_group": "C2/m", "share_of_atoms": 0.05, "formation_energy_eV_per_atom": -0.028, "structure_is_from": "the Materials Project"}], "energy_above_that_mixture_meV_per_atom": 48}, "notes_on_the_results": {"notes": ["Through its 6 O, Pb shares corners with 6 C. Through its 3 O, C shares corners with 3 Pb. That count leaves out K.", "The relaxation ended with a net 0.40 μB in its cell of 20 atoms, which counts as only a trace, so the final run had no spin.", "Its electrons could fill whole bands, but these overlap the next by at least 1.48 eV."]}, "run_times": {"relaxation_and_ground_state": ["The learned potential PET-MAD, first guess at the structure, which DFT may not use (20 atoms): 18 s on 4 vCPUs (AMD EPYC).", "r²SCAN single point, 2 runs (20 atoms): 16 s (84 k-points, light settings) and 29 s (40 k-points, spin-polarised) on 4 vCPUs (Intel Xeon).", "r²SCAN single point, 2 runs (20 atoms): 13 s (84 k-points, spin-polarised, light settings) and 26 s (324 k-points) on 16 vCPUs (Intel Xeon).", "r²SCAN relaxation (20 atoms, 144 k-points, spin-polarised, 8 steps): 20 s on 16 vCPUs (AMD EPYC).", "r²SCAN single point with band energies (20 atoms, 160 k-points, bands at 222 k-points): 23 s on 16 vCPUs (Intel Xeon).", "r²SCAN single point with density of states (20 atoms, 84 k-points, 672-point k-mesh for the density of states): 8 s on 16 vCPUs (AMD EPYC).", "r²SCAN+SOC single point with density of states (20 atoms, 84 k-points, 672-point k-mesh for the density of states): 2.4 min on 16 vCPUs (Intel Xeon).", "Together these used 67 vCPU-minutes."]}}